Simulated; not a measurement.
{"material": "Hf0.5Zr0.5O2 with Ti on 6.25% of the cation sites, as a (001) film at +2% biaxial strain", "wanted": "its permittivity, stiffness and piezoelectric constants", "series": ["Hf0.5Zr0.5O2 with 2 X on cation sites, in a cell of 32 formula units, as a (001) film at +2% strain: the element X changes", "Hf0.5Zr0.5O2 with 2 Ti on cation sites, in a cell of 32 formula units, as a (001) film: the strain changes", "Fluorite oxides with 2 Ti on cation sites, in a cell of 32 formula units, as a (001) film at +2% strain: the host changes", "Hf0.5Zr0.5O2 with n Ti on cation sites, in a cell of 32 formula units, as a (001) film at +2% strain: the number n changes"], "method": "Plane-wave PAW DFT in our DFT code, at 0 K, in a neutral periodic cell of 32 formula units, Hf15Zr15Ti2O64, with a smooth cutoff centred at 570 eV (510 in HSE06). Structures were searched with the learned potential PET-MAD, and relaxed on the forces of r²SCAN+rVV10. The cations are in one fixed quasi-random arrangement. The search for the tetragonal phase leans against forms in which Hf and Zr lose their eighth bond, so such a form can lie lower. The film is a bulk cell with no surfaces, whose plane is held at this strain from the same composition's stress-free polar phase (positive is tensile). It can stretch and shear out of that plane. The other phases are clamped to that plane, each in the lowest of the orientations that fit it best. One that wasn't found may last in an orientation that fits less well. Values in r²SCAN, PBEsol and LDA are each relaxed again in that functional, on its own lattice. Gaps are between the last filled and the first empty level on four k-points that include Γ, after a search for lower electronic states, and HSE06's are on the r²SCAN+rVV10 structures. Optical permittivities and Born charges are by perturbation theory, on k-points that our DFT code refines. The ions' harmonic response, the stiffness and the Berry phases are by finite differences on the k-point (¼, ¼, ¼).", "definitions": "Permittivities are relative and at fixed strain, stiffnesses are at fixed field, and piezoelectric constants are the proper ones. All are those of one domain, with no part from moving walls, hopping defects or a change of phase. Axes 1, 2 and 3 are x, y and z, which lie along or near each cell's a, b and c. In the polar phase a is the long axis, and c points along the polarisation as counted from the fluorite structure. The tetragonal phase has a cell like the fluorite's, and its fourfold axis is that of its largest shift, which is usually a. d33f is along the normal of the film, with the plane across it clamped. A mean is a third of the trace. Stiffnesses are the slopes of the stress in the strained state, and C13 is that of σ3. The effective polar frequency is that at which one vibration with all the Born charges' strength would give the ions' part of the permittivity. The shifts are means along axis 3, for a field or a strain along it, and linearity is tested only there. Coordinations are Hoppe's effective ones.", "known_errors": ["Mean errors of r²SCAN+rVV10 against measurements at room temperature, with marks that were set beforehand: monoclinic and polar fluorites' static permittivity, 17% on 4 values (mark 25%); bulk yttria-stabilised zirconia's static permittivity, 21% on 4 values (mark 20%) and 44% on 1 change with doping, which misses; doped tetragonal and cubic films' static permittivity, 41% on 6 values (mark 25%), which misses; yttria-stabilised zirconia's optical permittivity, 9% on 1 value (mark 10%).", "For HfO2 and its alloys alone, the sizes were off by these amounts: static permittivity −31 to +145% (8 values).", "For ZrO2 and its alloys alone, the sizes were off by these amounts: static permittivity −11 to +27% (6 values); optical permittivity +9% (1 value).", "Laboratories differ by up to about half on these permittivities. Stiffnesses, piezoelectric constants, strained films and uncompensated vacancies weren't checked against measurements.", "Against denser k-meshes, in one or two doped cells, the semilocal permittivities, stiffnesses and e33 moved by 0.2% at most, and the shears' e by under 2%, but the one k-point splits tetragonal HfO2's two equal principal values by up to 6%.", "In 16 polar cells VASP, along our DFT code's patterns of shifts, differed on average by 2.9% in the ions' part of ε33, 3.7% in e33 and 0.6% in C33.", "In 3 doped hafnias, the standard deviation between two or three quasi-random arrangements was 0 to 2% in the monoclinic phase's mean static permittivity, 1 to 5% in the polar one's, 18 to 39% in the tetragonal one's and 7 to 43% in e33.", "In 5 doped zirconias, the standard deviation between two or three quasi-random arrangements was 0 to 1% in the monoclinic phase's mean static permittivity, 1 to 10% in the polar one's, 2 to 7% in the tetragonal one's and 3 to 32% in e33."], "doubts": ["Some of these results are doubtful; see the notes after them."], "phases": {"polar orthorhombic (Pca2₁)": {"mean_static_permittivity": {"r²SCAN+rVV10": 27.4, "r²SCAN": 29.1, "PBEsol": 29.1, "LDA": 27.3}, "static_permittivity_normal_to_the_film": {"r²SCAN+rVV10": 28.6, "r²SCAN": 30.6, "PBEsol": 29.7, "LDA": 27.6}, "static_permittivity_11_22_33": {"r²SCAN+rVV10": [22.1, 31.5, 28.6], "r²SCAN": [22.2, 34.6, 30.6], "PBEsol": [23.9, 33.8, 29.7], "LDA": [23.0, 31.2, 27.6]}, "mean_optical_permittivity": {"r²SCAN+rVV10": 4.98, "r²SCAN": 4.94, "PBEsol": 5.43, "LDA": 5.45}, "e33_C_per_m2": {"r²SCAN+rVV10": -2.26, "r²SCAN": -2.31, "PBEsol": -2.15, "LDA": -2.47}, "e31_C_per_m2": {"r²SCAN+rVV10": -3.6, "r²SCAN": -4.25, "PBEsol": -3.47, "LDA": -3.24}, "e32_C_per_m2": {"r²SCAN+rVV10": -2.2, "r²SCAN": -2.29, "PBEsol": -2.15, "LDA": -2.28}, "e15_C_per_m2": {"r²SCAN+rVV10": -0.71, "r²SCAN": -0.87, "PBEsol": -0.71, "LDA": -0.65}, "e24_C_per_m2": {"r²SCAN+rVV10": 0.53, "r²SCAN": 0.46, "PBEsol": 0.57, "LDA": 0.53}, "d33f_pm_per_V": {"r²SCAN+rVV10": -6.42, "r²SCAN": -6.71, "PBEsol": -6.4, "LDA": -7.3}, "C11_C22_C33_GPa": {"r²SCAN+rVV10": [211, 363, 353], "r²SCAN": [153, 357, 350], "PBEsol": [211, 347, 339], "LDA": [248, 359, 342]}, "C23_C13_C12_GPa": {"r²SCAN+rVV10": [108, 56, 58], "r²SCAN": [106, 36, 40], "PBEsol": [105, 61, 60], "LDA": [103, 67, 69]}, "C44_C55_C66_GPa": {"r²SCAN+rVV10": [83, 60, 100], "r²SCAN": [80, 41, 89], "PBEsol": [77, 56, 95], "LDA": [82, 67, 109]}, "gap_eV": {"r²SCAN+rVV10": 3.46, "r²SCAN": 3.51, "PBEsol": 3.06, "LDA": 3.03, "HSE06": 4.73}, "lattice_constants_A": {"r²SCAN+rVV10": [5.348, 5.119, 5.002], "r²SCAN": [5.37, 5.131, 5.02], "PBEsol": [5.338, 5.114, 4.992], "LDA": [5.289, 5.076, 4.942]}, "what_explains_them_in_r²SCAN+rVV10": {"angles_deg": [90.3, 90.0, 90.0], "volume_per_cation_site_A3": 34.23, "density_g_per_cm3": 7.831, "by_element": {"Ti": {"coordination": 5.4, "bond_A": 1.981, "bader_charge_e": 2.35, "mean_born_charge_e": 5.26, "shift_against_O_pm_per_MV_per_cm": 1.13, "shift_against_O_pm_per_percent_of_strain": -1.6}, "Hf": {"coordination": 6.5, "bond_A": 2.134, "bader_charge_e": 2.73, "mean_born_charge_e": 5.28, "shift_against_O_pm_per_MV_per_cm": 0.95, "shift_against_O_pm_per_percent_of_strain": -1.49}, "Zr": {"coordination": 6.6, "bond_A": 2.151, "bader_charge_e": 2.69, "mean_born_charge_e": 5.34, "shift_against_O_pm_per_MV_per_cm": 0.99, "shift_against_O_pm_per_percent_of_strain": -1.51}, "O": {"coordination": 3.2, "bond_A": 2.131, "bader_charge_e": -1.35, "mean_born_charge_e": -2.65}}, "mean_stress_in_the_plane_GPa": 7.3, "anions'_mean_polar_shift_A": 0.244, "effective_polar_frequency_per_cm": 279, "ions'_part_of_the_permittivity_33": {"linear": 23.6, "between fields of ±1 MV/cm": 23.7}, "with_the_ions_clamped": {"e33_C_per_m2": 0.59, "C33_GPa": 423}, "ions'_part_of_e33_C_per_m2": {"linear": -2.85, "between strains of ±0.5%": -2.85}}}, "tetragonal (P4₂/nmc)": {"not_found": "It relaxed to a structure nearer to the monoclinic phase. It ended 0.07 Å rms from the pure monoclinic phase, with 0 atoms over 0.7 Å from its sites, and 9% of the way to the Pbcn phase."}, "monoclinic (P2₁/c)": {"orientation": "It has its long axis (when stress-free) in the film's plane and its twofold axis in the film's plane.", "mean_static_permittivity": {"r²SCAN+rVV10": 19.7, "r²SCAN": 20.3, "PBEsol": 20.5, "LDA": 19.3}, "static_permittivity_normal_to_the_film": {"r²SCAN+rVV10": 22.9, "r²SCAN": 23.6, "PBEsol": 23.9, "LDA": 22.5}, "static_permittivity's_principal_values": {"r²SCAN+rVV10": [16.0, 20.0, 23.0], "r²SCAN": [16.5, 20.6, 23.8], "PBEsol": [16.8, 20.7, 23.9], "LDA": [15.9, 19.5, 22.5]}, "mean_optical_permittivity": {"r²SCAN+rVV10": 4.82, "r²SCAN": 4.8, "PBEsol": 5.24, "LDA": 5.25}, "gap_eV": {"r²SCAN+rVV10": 3.39, "r²SCAN": 3.41, "PBEsol": 2.99, "LDA": 2.99, "HSE06": 4.65}, "lattice_constants_A": {"r²SCAN+rVV10": [5.348, 5.119, 5.116], "r²SCAN": [5.37, 5.131, 5.126], "PBEsol": [5.338, 5.114, 5.112], "LDA": [5.289, 5.076, 5.072]}, "what_explains_them_in_r²SCAN+rVV10": {"angles_deg": [90.0, 99.6, 90.0], "volume_per_cation_site_A3": 34.52, "density_g_per_cm3": 7.764, "by_element": {"Ti": {"coordination": 5.5, "bond_A": 1.996, "bader_charge_e": 2.35, "mean_born_charge_e": 5.14, "shift_against_O_pm_per_MV_per_cm": 1.16}, "Hf": {"coordination": 6.7, "bond_A": 2.124, "bader_charge_e": 2.72, "mean_born_charge_e": 5.2, "shift_against_O_pm_per_MV_per_cm": 0.62}, "Zr": {"coordination": 6.7, "bond_A": 2.134, "bader_charge_e": 2.68, "mean_born_charge_e": 5.28, "shift_against_O_pm_per_MV_per_cm": 0.66}, "O": {"coordination": 3.4, "bond_A": 2.123, "bader_charge_e": -1.34, "mean_born_charge_e": -2.62}}, "mean_stress_in_the_plane_GPa": -0.1, "effective_polar_frequency_per_cm": 341, "ions'_part_of_the_permittivity_33": {"linear": 18.0, "between fields of ±1 MV/cm": 18.0}}}}, "changes": {"from": "Hf0.5Zr0.5O2 with Ti on 6.25% of the cation sites, as a (001) film at 0% biaxial strain", "the polar phase's static permittivity normal to the film": {"r²SCAN+rVV10": 2.0, "r²SCAN": 2.4, "PBEsol": 2.4, "LDA": 2.9, "methods_agree_on_the_sign": "yes"}, "the polar phase's e33, in C/m²": {"r²SCAN+rVV10": -0.45, "r²SCAN": -0.45, "PBEsol": -0.46, "LDA": -0.77, "methods_agree_on_the_sign": "yes"}, "the polar phase's d33 with its plane clamped, in pm/V": {"r²SCAN+rVV10": -1.65, "r²SCAN": -1.73, "PBEsol": -1.79, "LDA": -2.86, "methods_agree_on_the_sign": "yes"}}, "r²SCAN+rVV10_structure_of_the_polar_phase": {"cell_A": [[10.695, 0.0, 0.0], [0.0, 10.238, 0.0], [-0.003, -0.056, 10.003]], "fractional_positions": {"Ti": "0.9735 0.0032 0.9938; 0.7750 0.5022 0.7392", "Hf": "0.9836 0.9911 0.5002; 0.0184 0.7603 0.2477; 0.9885 0.4941 0.4986; 0.0135 0.2574 0.7462; 0.7350 0.7589 0.4985; 0.7371 0.2618 0.5066; 0.5123 0.7518 0.7473; 0.5178 0.7543 0.2499; 0.4816 0.4892 0.0034; 0.4840 0.4940 0.5016; 0.5136 0.2569 0.7513; 0.2690 0.9892 0.2514; 0.2356 0.7558 0.0030; 0.2331 0.7578 0.5026; 0.2344 0.2521 0.9985", "Zr": "0.0138 0.7625 0.7558; 0.9814 0.4920 0.9969; 0.0146 0.2545 0.2501; 0.7629 0.9918 0.7496; 0.7678 0.9945 0.2464; 0.7368 0.7526 0.9971; 0.7673 0.4920 0.2536; 0.7316 0.2618 0.9975; 0.4878 0.9906 0.0004; 0.4861 0.9911 0.5024; 0.5176 0.2567 0.2551; 0.2634 0.9920 0.7555; 0.2626 0.4936 0.7508; 0.2638 0.4900 0.2509; 0.2364 0.2540 0.5000", "O": "0.8580 0.8588 0.8720; 0.8868 0.8571 0.6218; 0.8623 0.8566 0.3709; 0.9017 0.8683 0.1183; 0.9288 0.5942 0.8206; 0.8184 0.5911 0.5753; 0.9344 0.5934 0.3253; 0.8195 0.5940 0.0778; 0.8488 0.3687 0.8661; 0.8926 0.3612 0.6221; 0.8642 0.3566 0.3747; 0.8883 0.3544 0.1202; 0.9312 0.0944 0.8295; 0.8209 0.0954 0.5772; 0.9340 0.0908 0.3254; 0.8191 0.0913 0.0673; 0.6085 0.8797 0.8736; 0.6376 0.8903 0.6246; 0.6130 0.8894 0.3749; 0.6453 0.8846 0.1243; 0.6847 0.6397 0.8160; 0.5685 0.6591 0.5698; 0.6832 0.6562 0.3248; 0.5689 0.6536 0.0723; 0.5956 0.3756 0.8886; 0.6475 0.3956 0.6403; 0.6146 0.3909 0.3856; 0.6378 0.3918 0.1319; 0.6780 0.1517 0.8253; 0.5707 0.1601 0.5737; 0.6866 0.1581 0.3275; 0.5716 0.1515 0.0812; 0.3586 0.8563 0.8772; 0.3874 0.8559 0.6277; 0.3627 0.8551 0.3770; 0.3965 0.8584 0.1269; 0.4317 0.5909 0.8254; 0.3196 0.5938 0.5743; 0.4344 0.5896 0.3228; 0.3167 0.5907 0.0750; 0.3528 0.3589 0.8767; 0.3916 0.3599 0.6270; 0.3630 0.3588 0.3776; 0.3885 0.3538 0.1261; 0.4313 0.0926 0.8254; 0.3190 0.0904 0.5751; 0.4336 0.0911 0.3259; 0.3171 0.0890 0.0730; 0.1038 0.8970 0.8895; 0.1363 0.8911 0.6318; 0.1123 0.8906 0.3815; 0.1531 0.8750 0.1391; 0.1792 0.6591 0.8260; 0.0697 0.6564 0.5770; 0.1818 0.6545 0.3283; 0.0683 0.6520 0.0748; 0.1046 0.3880 0.8739; 0.1394 0.3893 0.6243; 0.1120 0.3894 0.3748; 0.1385 0.3807 0.1240; 0.1810 0.1597 0.8198; 0.0682 0.1549 0.5734; 0.1829 0.1552 0.3208; 0.0645 0.1391 0.0686"}}, "notes_on_the_results": {"doubts": ["The polar phase's softest strain has a modulus of 56 GPa in r²SCAN+rVV10, 38 GPa in r²SCAN, 53 GPa in PBEsol and 63 GPa in LDA, so the constants d that involve it are uncertain."]}, "run_times": ["one phase's search with PET-MAD, and its r²SCAN+rVV10 relaxations in our DFT code, 3 runs (96 atoms): 216 to 412 s each on 4 vCPUs (AMD EPYC).", "one phase's search with PET-MAD, and its r²SCAN+rVV10 relaxations in our DFT code, 3 runs (96 atoms): 200 to 458 s each on 8 vCPUs (AMD EPYC).", "one phase's r²SCAN+rVV10 relaxations in our DFT code as a clamped film, with starts and steps from PET-MAD, 3 runs (96 atoms): 382 to 611 s each on 8 vCPUs (Intel Xeon).", "r²SCAN+rVV10 relaxations and responses to fields and strains, for 2 phases, in our DFT code (96 atoms): 2,389 s on 16 vCPUs (AMD EPYC).", "the phases relaxed again in r²SCAN, in our DFT code, with steps from PET-MAD (96 atoms): 440 s on 8 vCPUs (Intel Xeon).", "r²SCAN relaxations and responses to fields and strains, for 2 phases, in our DFT code (96 atoms): 1,549 s on 16 vCPUs (Intel Xeon 6975P-C).", "the phases relaxed again in PBEsol, in our DFT code, with steps from PET-MAD (96 atoms): 251 s on 8 vCPUs (Intel Xeon).", "PBEsol relaxations and responses to fields and strains, for 2 phases, in our DFT code (96 atoms): 1,114 s on 16 vCPUs (AMD EPYC).", "the phases relaxed again in LDA, in our DFT code, with steps from PET-MAD (96 atoms): 426 s on 8 vCPUs (Intel Xeon).", "LDA relaxations and responses to fields and strains, for 2 phases, in our DFT code (96 atoms): 1,134 s on 16 vCPUs (Intel Xeon 6975P-C).", "HSE06 single points in our DFT code, with a search for lower electronic states (96 atoms): 816 s on 16 vCPUs (AMD EPYC)."]}